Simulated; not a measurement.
{"formula": "Sr2MnPt3Ga4", "space_group": "P-4m2", "property": "magnetic ground state among collinear orders", "method": {"name": "r²SCAN", "program": "dft", "known_error": "On metals of V to Ni other than oxides and halides in our tests, it told rightly whether a magnet has a net moment or is an antiferromagnet in 82 of 96, made strong magnets' net moments 14% too large on average, and gave moments to 13 of 22 that have no magnetic order. Its competing phases and elements may have used any of our builds. Put on one zero, their energies agreed within 0.13 meV per atom in nine of ten, but about one magnetic run in fifty ended in another state."}, "notes": ["The moments are spins alone, and a site's is that within a sphere whose radius is about 0.4 of its atom's shortest bond.", "A label such as Ga3 counts that element's sites, in the structure's order.", "The values with spin–orbit coupling rest on a further run, with no atom moved and the spins started along c. All the others leave it out.", "Plain r²SCAN's moments in the antiferromagnetic metals that we tested were about right where the measured ones are large, but 1 to 2 μB too high where those are about 2 μB or less. Plain r²SCAN also gives moments, small or large, to many metals that have no magnetic order."], "caution": "Some of these results are doubtful; see the notes after them.", "structure": {"cell": {"a": 4.3, "c": 10.756}, "sites": [["Sr", "2g", 0, 0.5, 0.2525], ["Mn", "1a", 0, 0, 0], ["Pt", "1b", 0.5, 0.5, 0], ["Pt", "2g", 0, 0.5, 0.6275], ["Ga", "1c", 0.5, 0.5, 0.5], ["Ga", "1d", 0, 0, 0.5], ["Ga", "2g", 0, 0.5, 0.8661]], "relaxed_in": "r²SCAN", "starting_structure": "a calculated one from the Alexandria database"}, "values": {"magnetic_order": "antiferromagnetic", "kind_of_order_is_decided_in_this_method": true, "net_moment_μB_per_formula_unit": 0.0, "site_moments_μB": {"Mn": [3.87, -3.87], "Ga3": [0.07, -0.07, 0.0]}, "with_spin_orbit": {"sizes_of_spin_moments_μB": {"Mn": 3.87}}, "without_it_on_the_same_k_points": {"sizes_of_spin_moments_μB": {"Mn": 3.87}}, "list_of_orders": [{"order": "the ground state's order (spins opposed in half of the Mn–Mn pairs at 4.33 Å and all at 10.63 Å)", "energy_meV_per_magnetic_atom": -45}, {"order": "spins opposed in half of the Mn–Mn pairs at 4.33 Å and none at 10.63 Å", "energy_meV_per_magnetic_atom": -44}, {"order": "parallel spins", "energy_meV_per_magnetic_atom": 0}, {"order": "spins opposed in none of the Mn–Mn pairs at 4.33 Å and all at 10.63 Å", "energy_meV_per_magnetic_atom": 14.0}, {"order": "spins opposed in all of the Mn–Mn pairs at 4.33 Å and all at 10.63 Å", "energy_meV_per_magnetic_atom": 88}]}, "ground_state": {"method": "r²SCAN", "program": "dft", "energy_above_hull_meV_per_atom": 32}, "notes_on_the_results": {"notes": ["By their coarse meshes of k-points, the list's energies can be several meV off.", "Spins are opposed in half of the Mn–Mn pairs at 4.30 Å and in all at 6.08 Å. The spins form alternating (101) layers, 4.0 Å apart.", "This is the lowest state found from six collinear starts. The list's distances and energies, per Mn, are from rougher runs with fewer k-points, on the structure relaxed from parallel spins. With the two compared states relaxed and with the full k-points, this state lies 51 meV per Mn below parallel spins. The list leaves out further states, from +93 up.", "In its magnetic order, a distortion shifts atoms by up to 0.01 Å, which is averaged out in the structure that is given."]}}